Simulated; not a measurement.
{"formula": "BaAg2TiS4", "space_group": "I222", "property": "effective masses", "method": {"name": "r²SCAN without spin–orbit coupling or phonons, as the bare bands' conductivity masses, averaged over each edge's carriers at 300 K", "program": "The DFT code and BoltzTraP2 26.3.1"}, "notes": ["A carrier's mass is the harmonic mean over directions.", "The distance to the next band is the least at one k-point, among the states within 0.1 eV of the edge.", "Coordinates of k are in the reciprocal axes of the conventional cell.", "The remaining notes are on the crystal's structure and ground state.", "r²SCAN puts Cu's and Ag's filled d levels too high, so such a compound's gap is typically 0.6 to 1.1 eV too narrow, and can close."], "caution": "Some of these results are doubtful; see the notes after them.", "values": {"electron_mass_mₑ": 1.1, "electron_masses_by_direction_mₑ": {"along c": 0.52, "along a": 2.7, "along b": 3.0}, "electron_density_of_states_mass_mₑ": 1.5, "effective_density_of_conduction_states_at_300_K_per_cm3": 4.4e+19, "conduction_bottom_at": "zone-boundary point k = (0, 0, 1)", "distance_to_the_next_conduction_band_eV": 0.19, "hole_mass_mₑ": 0.39, "hole_masses_by_direction_mₑ": {"along c": 0.25, "along a": 0.5, "along b": 0.57}, "hole_density_of_states_mass_mₑ": 0.4, "effective_density_of_valence_states_at_300_K_per_cm3": 6.3e+18, "valence_top_at": "zone-boundary point k = (0, 0, 1)", "distance_to_the_next_valence_band_eV": 1.58}, "structure": {"cell": {"a": 6.551, "b": 7.21, "c": 8.194}, "sites": [["Ag", "4i", 0, 0, 0.3199], ["Ba", "2b", 0.5, 0, 0], ["Ti", "2d", 0, 0.5, 0], ["S", "8k", 0.1892, 0.3102, 0.837]], "relaxed_in": "r²SCAN", "starting_structure": "a calculated one from the Alexandria database"}, "ground_state": {"method": "r²SCAN", "program": "dft", "energy_above_hull_meV_per_atom": 2, "magnetic_order": "none"}, "notes_on_the_results": {"notes": ["The gap of these bands, 0.59 eV, is well under HSE06's with spin–orbit coupling, 1.26, so a light band's mass is probably too light."], "on_the_method": {"known_error": "These bands' gap is far from HSE06's, which our tests don't cover, and a light band's mass can then be off by a factor of two or more."}}, "run_times": {"this_property": ["r²SCAN single point with band energies, 2 runs (8 atoms, 5×5×5 k-mesh): 16 s (bands at 58 k-points) and 16 s (bands at 55 k-points) on 4 vCPUs (AMD EPYC).", "r²SCAN single point with band energies, 4 runs (8 atoms, 5×5×5 k-mesh): from 11 s (bands at 166 k-points) to 15 s (bands at 320 k-points) on 16 vCPUs (AMD EPYC), summing to 49 s.", "BoltzTraP2, band interpolation and Boltzmann transport (8 atoms, 3 bands, 393 irreducible k-points): 13 s on 4 vCPUs (Intel Xeon).", "Together these used 16 vCPU-minutes."]}}